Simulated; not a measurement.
{"formula": "K2AgF3", "space_group": "Immm", "property": "effective masses", "method": {"name": "r²SCAN without spin–orbit coupling or phonons, as the bare bands' conductivity masses, averaged over each edge's carriers at 300 K", "program": "The DFT code and BoltzTraP2 26.3.1", "known_error": "In our tests against HSE06 with spin–orbit coupling, r²SCAN's mean masses were 8% off for the electrons of 12 semiconductors and 13% off for the holes of nine, which were mostly too light."}, "notes": ["A carrier's mass is the harmonic mean over directions.", "The distance to the next band is the least at one k-point, among the states within 0.1 eV of the edge.", "Values are capped at 50 mₑ. A heavier mass is only rough, and the interpolation's noise can make it far too light.", "Coordinates of k are in the reciprocal axes of the conventional cell.", "The remaining notes are on the crystal's structure and ground state.", "r²SCAN puts Cu's and Ag's filled d levels too high, so such a compound's gap is typically 1 to 2 eV too narrow, and can close."], "structure": {"cell": {"a": 3.668, "b": 5.21, "c": 10.833}, "sites": [["K", "4i", 0, 0, 0.3336], ["Ag", "2a", 0, 0, 0], ["F", "2d", 0.5, 0, 0.5], ["F", "4j", 0.5, 0, 0.1537]], "relaxed_in": "r²SCAN", "starting_structure": "a calculated one from the Alexandria database"}, "values": {"electron_mass_mₑ": 0.6, "electron_masses_by_direction_mₑ": {"along a": 0.55, "along b": 0.6, "along c": 0.66}, "electron_density_of_states_mass_mₑ": 0.59, "effective_density_of_conduction_states_at_300_K_per_cm3": 1.1e+19, "conduction_bottom_at": "Γ", "distance_to_the_next_conduction_band_eV": 4.13, "hole_mass_mₑ": 2.8, "hole_masses_by_direction_mₑ": {"along b": 1.0, "along a": 9.9, "along c": "over 50"}, "hole_density_of_states_mass_mₑ": 9.9, "effective_density_of_valence_states_at_300_K_per_cm3": 7.9e+20, "valence_top_at": "zone-boundary point k = (0.5, 0.5, 0)", "distance_to_the_next_valence_band_eV": 0.01}, "ground_state": {"method": "r²SCAN", "program": "dft", "energy_above_hull_meV_per_atom": 29, "magnetic_order": "none"}, "notes_on_the_results": {"notes": ["Holes, whose edge lies at the zone-boundary point k = (0.5, 0.5, 0): 1.04 mₑ along b, 9.88 along a and 910 along c, with a harmonic mean of 2.81. Their density-of-states mass, with all bands and valleys, is 9.94 mₑ. At the edge's own wavevector, the next band lies 0.29 eV lower. Among the states within 0.1 eV of the edge, that vertical distance falls to about 0.01 eV."]}, "run_times": {"this_property": ["r²SCAN single point with band energies, 6 runs (6 atoms, 96 k-points): from 4 s (bands at 1 k-point) to 28 s (bands at 295 k-points) on 4 vCPUs (Intel Xeon), summing to 86 s.", "BoltzTraP2, band interpolation and Boltzmann transport (6 atoms, 3 bands, 603 irreducible k-points): 5 s on 4 vCPUs (AMD EPYC).", "Together these used 6.1 vCPU-minutes."]}}